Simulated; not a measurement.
{"formula": "Cu2ZnAl", "space_group": "P4/mmm", "property": "Bader charges", "method": {"name": "r²SCAN, with Bader's analysis of the density", "program": "our DFT code", "known_error": "In our tests on over 100 crystals, our DFT code's and VASP's mean charges of an element differed by 0.01 e in the median, and by about 0.3 e at most, in perchlorates, where our DFT code's match a calculation with all the electrons."}, "notes": ["A Bader charge is not an oxidation state: in a salt it's usually smaller, and in an alloy it also counts how the atoms share the space.", "Our own script averages the atoms' charges, and gives any maximum of the density on a bond between two like atoms of a non-metal or metalloid to those atoms.", "Electrons between the atoms, as in an electride, count as an atom's unless the density has a maximum there."], "values": {"mean_charges_e": {"Cu": -0.81, "Zn": 0.14, "Al": 1.48}, "mean_basin_volumes_Å3": {"Cu": 15.2, "Zn": 12.3, "Al": 7.9}}, "structure": {"cell": {"a": 4.135, "c": 2.956}, "sites": [["Cu", "2e", 0, 0.5, 0.5], ["Zn", "1a", 0, 0, 0], ["Al", "1c", 0.5, 0.5, 0]], "relaxed_in": "r²SCAN", "starting_structure": "a calculated one from the Alexandria database"}, "ground_state": {"method": "r²SCAN", "program": "our DFT code", "energy_above_hull_meV_per_atom": 10, "magnetic_order": "none"}, "notes_on_the_results": {"notes": ["The remaining notes are on the crystal's structure and ground state.", "The crystal's relaxation began in space group Cmmm with 4 atoms in the primitive cell, and ended within 0.03 Å of the higher symmetry of space group P4/mmm."]}, "run_times": {"this_property": ["Our DFT code, r²SCAN single point with Bader charges (4 atoms, 4,096 k-points): 46 s on 4 vCPUs (Intel Xeon)."]}}